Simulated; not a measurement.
{"material": "bilayer ScAgP₂Se₆", "family": "van der Waals bilayers", "design": {"layer": "ScAgP2Se6"}, "joint": "bilayer ScAgP₂Se₆", "method": "Two layers in vacuum, at 0 K, with their atoms and lattice relaxed in r²SCAN+rVV10 (PAW, 500 eV, and 700 eV for the lattice). They are also pressed up to 1.2 Å closer and relaxed again, and the lower minimum is kept. Stiffnesses are those between the layers' centres of mass, with each plane of atoms free to move as a whole, and that for shear is the mean of two directions. The parted layers keep the joint's lattice. Where a crystal has two unlike gaps that alternate, only one is calculated. Band gaps are found on a k-mesh, where any spin–orbit shift is r²SCAN's, and any shift to HSE06 is interpolated from a mesh that may be coarser. Energies and forces have no spin–orbit coupling or dipole correction. No other stacking, magnetic order or charge-density wave is sought.", "check_against_measurements": {"summary": "Against the shear modes of few-layer graphene, hBN and 18 stacks of chalcogenides, measured by Raman scattering or pump and probe, the mean shear stiffness was 38% off in a change between two of them, and it met the check's bar only without Bi₂Te₃ (Zhao et al., 2014), which had been set aside beforehand. It was too low in every case, and by 26 to 62% in the tellurides, among them MnBi₂Te₄ (Bartram et al., 2022), the only magnet or ternary, and one crystal's softer direction was threefold off (Froehlicher et al., 2017). Against breathing modes the normal stiffness was too low in 17 of 20 crystals, and most of its error is from Bi₂Te₃ and MnBi₂Te₄, whose measurements others contradict. The gap was 0.15 Å wider on average than 26 bulk crystals' (Crystallography Open Database), or 0.08 Å without the four whose outermost atoms are pnictogens. The work of separation missed its bar, and at 0.19 J/m² off in a change did no better than predicting none.", "properties": {"shear stiffness": {"bar": "met", "least_change_taken_as_resolved": "40%"}, "normal stiffness": {"bar": "missed, with an error in a change of 76% on all 20 crystals, against a bar of 28%, and 104% for predicting no change", "least_change_taken_as_resolved": "80%"}, "gap between the layers": {"bar": "missed, with an error in a change of 0.33 Å, against a bar of 0.15, and 0.64 for predicting no change", "least_change_taken_as_resolved": "0.35 Å"}}, "failed": {"work of separation": "an error in a change of 0.19 J/m², against a bar of 0.10 and 0.19 for predicting no change"}}, "start": "The layers began as they lie in a library's structure of the crystal, which a learned potential had relaxed. Their gap began at 4.04 Å. Once relaxed, they were pressed 1.2 Å closer and relaxed again, which led to the same energy, within 0.002 J/m².", "spins": "The calculation has no spin polarisation.", "k_mesh": [10, 10], "values": {"normal_stiffness_GPa_per_nm": 42.2, "breathing_mode_per_cm": 27.2, "breathing_mode_share_of_rigid_motion": 0.98, "shear_stiffness_GPa_per_nm": 15.8, "shear_modes_per_cm": [16.7, 16.7], "gap_between_outermost_nuclei_angstrom": 3.223, "nearest_atoms": "Se–Se", "nearest_distance_angstrom": 3.83, "work_of_separation_J_per_m2": 0.256, "rigid_pull_angstrom_and_J_per_m2": [[-0.362, 0.0423], [-0.182, 0.0091], [-0.002, 0.0], [0.178, 0.0062], [0.358, 0.0213], [0.538, 0.041], [0.718, 0.0622], [0.898, 0.0833], [1.078, 0.1032]], "one_layer_as_it_lies_in_the_joint": {"method": "HSE06 plus r²SCAN's spin–orbit shift", "band_gap_eV": 2.53}, "bilayer": {"method": "HSE06 plus r²SCAN's spin–orbit shift", "band_gap_eV": 2.49}}, "structure_before_relaxing": {"lattice_angstrom": [[6.535, 0.0, 0.0], [-3.2675, 5.6595, 0.0], [0.0, 0.0, 25.92]], "symbols": ["Sc", "Se", "P", "P", "Se", "Ag", "Se", "Se", "Se", "Se", "Sc", "Ag", "P", "Se", "Se", "P", "Se", "Se", "Se", "Se"], "positions_angstrom": [[0.0, 0.0, 9.168], [-0.917, 1.86, 7.394], [0.0, 3.773, 10.294], [0.0, 3.773, 8.041], [0.917, 1.86, 10.942], [3.268, 1.887, 9.168], [1.199, 5.523, 10.942], [-2.115, 3.936, 10.942], [-1.199, 5.523, 7.394], [2.115, 3.936, 7.394], [0.0, 0.0, 16.752], [0.0, 3.773, 16.752], [3.268, 1.887, 17.879], [2.069, 0.136, 14.978], [1.152, 1.724, 18.526], [3.268, 1.887, 15.626], [5.383, 1.724, 14.978], [4.466, 0.136, 18.526], [4.184, 3.8, 18.526], [2.351, 3.8, 14.978]], "layer": [0, 0, 0, 0, 0, 0, 0, 0, 0, 0, 1, 1, 1, 1, 1, 1, 1, 1, 1, 1]}, "structure": {"lattice_angstrom": [[6.4613, 0.0, 0.0], [-3.2307, 5.5957, 0.0], [0.0, 0.0, 25.92]], "symbols": ["Sc", "Se", "P", "P", "Se", "Ag", "Se", "Se", "Se", "Se", "Sc", "Ag", "P", "Se", "Se", "P", "Se", "Se", "Se", "Se"], "positions_angstrom": [[0.0, 0.0, 9.602], [-0.924, 1.847, 7.841], [0.0, 3.73, 10.709], [0.0, 3.73, 8.475], [0.934, 1.853, 11.35], [3.231, 1.865, 9.588], [1.159, 5.478, 11.35], [-2.093, 3.861, 11.35], [-1.169, 5.472, 7.841], [2.093, 3.872, 7.841], [0.0, 0.0, 16.32], [0.0, 3.73, 16.334], [3.231, 1.865, 17.447], [2.071, 0.118, 14.572], [1.137, 1.723, 18.081], [3.231, 1.865, 15.213], [5.324, 1.735, 14.572], [4.4, 0.123, 18.081], [4.155, 3.749, 18.081], [2.297, 3.743, 14.572]], "layer": [0, 0, 0, 0, 0, 0, 0, 0, 0, 0, 1, 1, 1, 1, 1, 1, 1, 1, 1, 1]}, "run_times": ["r²SCAN+rVV10 relaxation of the lattice in the DFT code, 2 runs (20 atoms): 212 to 228 s each on 16 vCPUs (AMD EPYC).", "r²SCAN+rVV10 relaxation, 3 runs (10 to 20 atoms): 15 to 52 s each on 16 vCPUs (AMD EPYC).", "r²SCAN+rVV10 single points, 9 runs (20 atoms): 226 to 832 s each on 16 vCPUs (AMD EPYC).", "r²SCAN+rVV10 band edges, 4 runs (10 to 20 atoms): 9 to 22 s each on 16 vCPUs (AMD EPYC, Intel Xeon).", "r²SCAN spin–orbit band edges (10 atoms): 97 s on 16 vCPUs (AMD EPYC).", "HSE06 band edges, 2 runs (10 to 20 atoms): 42 to 149 s each on 16 vCPUs (AMD EPYC).", "r²SCAN spin–orbit band edges (20 atoms): 101 s on 60 vCPUs (AMD EPYC)."]}